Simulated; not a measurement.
{"material": "amorphous SiO₂/largely crystalline HfO₂ with an oxide layer of 50% Pr and 50% Ti, at 3.6×10¹⁴ cations/cm²", "family": "thinner and thicker dipole layers between amorphous silica and largely crystalline hafnia", "design": {"dopant": "Pr", "codopant": "Ti", "share": 50, "cations": 4}, "added_cations_1e14_per_cm2": {"Pr": 1.81, "Ti": 1.81}, "method": "Learned potentials made this structure. NEP89 quenched the two films, and PET-MAD relaxed them, and then, with every mass set to 25 u, melted the middle of the stack at 5000 K, held it at 3200 K for 4.5 ps, cooled it to 1400 K in 9 ps and then to 100 K, and relaxed it. r²SCAN in our DFT code at 500 eV (PAW, Γ point, dipole correction) then relaxed it for up to 12 steps, towards 0.12 eV/Å. Atoms tagged 0 stayed where the potentials put them, and those tagged 2 moved as one body. The undoped stacks' and crystalline oxides' values were calculated beforehand in our DFT code, with the same PAW files. A threshold shift is the vacuum step of a blank, which is the same stack with a layer of HfO₂, less this stack's. The learned potential is poor for open 4f shells, so it melted La in place of Pr, and only the DFT relaxation tells the two apart. There Pr is trivalent, with its 4f electrons held in the core, so their levels are left out of the gap. The blank's layer has as many cations as this one. What HSE06 adds to the blank is taken from a blank with eight. No cell was tested for whether bonds still join the silica to the hafnia.", "check_against_measurements": "At this dose the method failed its check. With La, Al and Y, mean shifts from the blank were 0.165 V off, where predicting no shift gives 0.166, though the three came out in the measured order. From the stack with no layer, which wasn't the check's zero, they were 0.05 V off. The measured values were interpolated or scaled from other doses, and the other elements and quantities are unchecked at this one. No measured shift was compared for Pr. Measured with Ti alone, in other stacks: about +0.25 V for 1 nm of its oxide (Maeng et al., Applied Physics Letters 96, 082905, 2010).", "limits": "There is no silicon channel, gate metal or fixed charge, and the layer was put at the interface by hand. The potentials have no explicit long-range electrostatics. PET-MAD's energies favour large dipoles more than r²SCAN's do, so it probably exaggerates differences between layers. The slab's free faces can set its gap. The melt's height is fixed by an assumed volume for each oxide, which the added thickness mostly repeats.", "note": "This is one small glass. Its step scatters from glass to glass by 0.6 to 1.2 V, depending on the layer, so only the mean of many is a prediction. A state's shares are as our DFT code divides it among the atoms, and another division would give other shares.", "caution": "Some of these results are doubtful; see the notes after them.", "zero_of_the_shifts": "The blank only adds HfO₂ to HfO₂, which should shift nothing, yet its vacuum step lies 0.21 ± 0.05 V from that of the stack with no layer, for an unknown cause. So the zero of these shifts is unsure by about that much, and those from the blank were mostly more negative than the measured ones.", "threshold_shift_of_all_cells_V": {"mean": -0.266, "standard_error": 0.067, "cells": 128, "mean_from_the_stack_with_no_layer": -0.053}, "r2SCAN": {"vacuum_step_hafnia_less_silica_eV": -1.342, "slab_gap_eV": 3.513, "highest_filled_state_shares": {"Si": 0.0, "O": 0.95, "Hf": 0.04, "Ti": 0.0, "Pr": 0.0}, "lowest_empty_state_shares": {"Si": 0.0, "O": 0.24, "Hf": 0.03, "Ti": 0.7, "Pr": 0.02}, "threshold_shift_V": 0.18, "largest_force_left_eV_per_angstrom": 0.112, "dopants": {"Pr": {"effective_coordination_number": 5.33, "oxygen_bond_angstrom": 2.388, "share_of_its_oxygens_on_Si": 0.27, "share_of_its_oxygens_on_Hf": 0.55}, "Ti": {"effective_coordination_number": 4.13, "oxygen_bond_angstrom": 1.862, "share_of_its_oxygens_on_Si": 0.11, "share_of_its_oxygens_on_Hf": 0.67}}, "Si_O_Si_bridges": 42, "oxygens_on_one_Si": 12, "O_O_bonds": 0}, "structure_from_the_learned_potentials": {"cell_angstrom": [10.5, 10.5, 28.0], "elements": "Si Si O O Si O O Si O Si Si Si O O O O Si Si O O O O Si O O O O O Si O Si O O O O O Si O Si O Si O O O O O O O O O Si O Si Si Si Si O Si O O O O O Si Si O O O O O O Si O Hf O Hf O O O O O O O O O Hf O Hf Hf O O O O O O Hf Hf O Hf Hf O O O O O O Hf Hf O Hf Hf Hf O O Hf O Hf O O Hf O Hf O O Hf Hf O Hf O O O O O O Hf O O O O Hf O Hf O O O Ti Ti O O Pr Pr O O O O", "tags": "01100001000110100010110101011010010101101011100000010111000111101101010122212111112121121221121211112112222111212221222222221211222111221122111111111111111", "positions_angstrom": [[4.136, 7.156, 6.39], [8.922, 8.107, 12.637], [4.155, 4.64, 14.623], [8.192, 3.64, 8.708], [0.783, 10.255, 6.042], [3.46, 0.611, 9.074], [5.888, 6.121, 8.608], [0.526, 7.045, 14.552], [10.328, 5.417, 7.987], [1.398, 2.364, 6.535], [1.23, 7.497, 5.961], [8.839, 5.025, 12.048], [0.633, 9.847, 9.505], [1.045, 3.868, 6.111], [3.379, 2.878, 10.599], [9.166, 0.664, 8.907], [3.33, 0.616, 7.466], [4.938, 7.411, 9.005], [7.562, 3.29, 15.554], [4.761, 0.127, 6.927], [2.86, 5.883, 12.335], [8.469, 4.467, 13.545], [5.347, 4.935, 7.586], [3.368, 0.548, 11.754], [4.253, 4.158, 8.495], [9.4, 9.057, 11.4], [7.31, 9.97, 7.143], [0.854, 7.263, 10.22], [10.276, 8.607, 10.104], [4.71, 5.647, 6.271], [7.607, 3.224, 10.2], [0.608, 2.029, 7.916], [0.932, 1.259, 5.406], [1.225, 1.56, 10.343], [3.703, 7.352, 7.948], [4.88, 4.926, 11.058], [5.804, 9.42, 7.211], [6.018, 2.867, 9.945], [2.037, 1.811, 14.869], [8.168, 1.87, 6.761], [0.269, 0.927, 9.159], [9.794, 10.191, 6.638], [5.584, 7.729, 15.113], [5.556, 1.684, 12.908], [2.094, 7.387, 14.796], [0.265, 6.257, 5.517], [1.03, 7.616, 7.59], [5.348, 8.243, 6.143], [2.071, 10.156, 7.06], [5.714, 8.797, 8.715], [7.937, 3.423, 7.134], [8.215, 2.161, 11.238], [8.584, 0.428, 7.385], [2.856, 1.33, 10.435], [4.653, 3.705, 10.019], [5.872, 8.345, 13.63], [6.418, 3.913, 6.958], [10.377, 4.962, 6.424], [2.784, 7.264, 5.533], [4.342, 7.393, 10.499], [5.091, 7.003, 12.916], [2.194, 2.745, 16.237], [10.316, 4.508, 11.576], [0.256, 6.779, 8.755], [4.34, 0.656, 13.09], [8.73, 6.63, 12.094], [2.973, 2.084, 6.837], [9.403, 7.753, 9.012], [0.846, 8.879, 5.191], [0.536, 5.52, 13.965], [8.918, 4.305, 6.18], [4.271, 6.28, 11.662], [3.599, 0.319, 22.745], [10.219, 7.316, 21.282], [6.085, 2.067, 20.982], [8.494, 5.383, 18.663], [6.083, 5.566, 20.989], [2.199, 0.62, 18.496], [4.88, 1.713, 17.163], [4.305, 6.101, 16.858], [4.771, 7.319, 19.086], [1.54, 2.769, 13.633], [0.834, 9.065, 20.99], [9.94, 7.251, 19.068], [0.831, 5.567, 20.995], [0.648, 0.224, 17.241], [10.179, 6.951, 15.898], [2.306, 2.068, 22.374], [5.946, 7.454, 17.346], [8.848, 3.816, 22.75], [8.808, 2.072, 20.786], [4.724, 9.178, 17.169], [0.971, 0.677, 15.308], [3.561, 2.074, 20.79], [4.645, 0.286, 19.258], [10.219, 3.817, 21.279], [3.626, 2.044, 18.713], [7.449, 8.584, 13.236], [0.752, 7.469, 17.553], [8.679, 2.096, 18.714], [6.084, 9.066, 20.986], [1.923, 9.052, 17.175], [7.451, 3.715, 18.534], [3.56, 9.065, 20.793], [3.597, 3.816, 22.748], [8.806, 5.566, 20.793], [2.305, 5.565, 22.378], [3.875, 6.485, 14.862], [10.095, 2.053, 17.262], [8.511, 9.102, 18.626], [2.305, 9.065, 22.377], [0.825, 3.746, 17.45], [8.848, 0.319, 22.74], [8.846, 7.316, 22.752], [7.554, 9.065, 22.374], [9.899, 9.157, 17.231], [10.222, 0.317, 21.273], [6.406, 3.815, 22.8], [3.556, 5.566, 20.792], [7.556, 2.068, 22.37], [3.596, 7.316, 22.747], [4.972, 0.317, 21.276], [6.409, 0.318, 22.8], [1.156, 3.815, 22.806], [3.262, 5.612, 18.686], [7.554, 5.565, 22.377], [7.099, 5.765, 16.418], [1.444, 4.455, 12.655], [1.159, 0.318, 22.8], [1.156, 7.319, 22.81], [6.406, 7.317, 22.802], [3.426, 1.095, 14.368], [4.668, 3.947, 18.963], [9.892, 0.289, 19.169], [4.968, 3.816, 21.274], [8.808, 9.063, 20.792], [2.221, 3.664, 18.841], [2.262, 7.377, 19.012], [0.834, 2.068, 20.986], [4.969, 7.314, 21.276], [1.655, 5.607, 17.289], [3.372, 9.173, 18.655], [7.445, 7.134, 18.733], [10.011, 3.879, 19.187], [9.529, 4.755, 16.909], [6.081, 0.155, 16.973], [8.377, 4.85, 15.474], [4.978, 9.635, 13.29], [7.198, 8.993, 17.088], [7.647, 1.882, 13.495], [5.429, 3.792, 16.429], [6.679, 0.589, 15.423], [10.19, 8.115, 13.636], [7.43, 0.572, 18.341], [7.698, 4.653, 10.986]]}, "structure_after_r2SCAN": {"cell_angstrom": [10.5, 10.5, 28.0], "elements": "Si Si O O Si O O Si O Si Si Si O O O O Si Si O O O O Si O O O O O Si O Si O O O O O Si O Si O Si O O O O O O O O O Si O Si Si Si Si O Si O O O O O Si Si O O O O O O Si O Hf O Hf O O O O O O O O O Hf O Hf Hf O O O O O O Hf Hf O Hf Hf O O O O O O Hf Hf O Hf Hf Hf O O Hf O Hf O O Hf O Hf O O Hf Hf O Hf O O O O O O Hf O O O O Hf O Hf O O O Ti Ti O O Pr Pr O O O O", "tags": "01100001000110100010110101011010010101101011100000010111000111101101010122212111112121121221121211112112222111212221222222221211222111221122111111111111111", "positions_angstrom": [[4.136, 7.156, 6.39], [9.01, 8.1, 12.549], [4.469, 4.63, 14.57], [8.192, 3.64, 8.708], [0.783, 10.255, 6.042], [3.46, 0.611, 9.074], [5.888, 6.121, 8.608], [0.637, 7.006, 14.428], [10.328, 5.417, 7.987], [1.398, 2.364, 6.535], [1.23, 7.497, 5.961], [8.89, 5.044, 11.942], [0.668, 9.86, 9.445], [1.045, 3.868, 6.111], [3.379, 2.868, 10.589], [9.166, 0.664, 8.907], [3.33, 0.616, 7.466], [4.938, 7.411, 9.005], [7.692, 3.345, 15.489], [4.761, 0.127, 6.927], [2.949, 5.857, 12.354], [8.558, 4.506, 13.45], [5.347, 4.935, 7.586], [3.355, 0.498, 11.72], [4.253, 4.158, 8.495], [9.459, 9.103, 11.35], [7.31, 9.97, 7.143], [0.881, 7.274, 10.2], [10.32, 8.629, 10.063], [4.71, 5.647, 6.271], [7.614, 3.206, 10.184], [0.608, 2.029, 7.916], [0.932, 1.259, 5.406], [1.217, 1.563, 10.348], [3.703, 7.352, 7.948], [4.926, 4.896, 11.031], [5.804, 9.42, 7.211], [6.031, 2.829, 9.911], [2.156, 1.814, 14.761], [8.168, 1.87, 6.761], [0.267, 0.939, 9.156], [9.794, 10.191, 6.638], [5.688, 7.725, 15.028], [5.55, 1.685, 12.736], [2.198, 7.327, 14.722], [0.265, 6.257, 5.517], [1.03, 7.616, 7.59], [5.348, 8.243, 6.143], [2.071, 10.156, 7.06], [5.714, 8.797, 8.715], [7.937, 3.423, 7.134], [8.277, 2.159, 11.189], [8.584, 0.428, 7.385], [2.847, 1.316, 10.431], [4.671, 3.67, 10.007], [5.968, 8.338, 13.549], [6.418, 3.913, 6.958], [10.377, 4.962, 6.424], [2.784, 7.264, 5.533], [4.332, 7.375, 10.487], [5.208, 6.979, 12.842], [2.311, 2.744, 16.129], [10.353, 4.516, 11.443], [0.256, 6.779, 8.755], [4.396, 0.619, 12.999], [8.8, 6.648, 11.941], [2.973, 2.084, 6.837], [9.421, 7.769, 8.997], [0.846, 8.879, 5.191], [0.626, 5.472, 13.858], [8.918, 4.305, 6.18], [4.337, 6.252, 11.635], [3.708, 0.389, 22.583], [10.327, 7.387, 21.12], [6.194, 2.138, 20.82], [8.626, 5.487, 18.504], [6.191, 5.636, 20.827], [2.307, 0.676, 18.357], [5.018, 1.783, 17.011], [4.44, 6.127, 16.765], [4.871, 7.414, 18.944], [1.692, 2.784, 13.52], [0.942, 9.135, 20.827], [10.061, 7.293, 18.892], [0.94, 5.638, 20.833], [0.752, 0.281, 17.104], [10.255, 6.972, 15.754], [2.414, 2.138, 22.212], [6.064, 7.53, 17.229], [8.956, 3.886, 22.588], [8.917, 2.142, 20.624], [4.836, 9.253, 17.015], [1.05, 0.712, 15.168], [3.67, 2.144, 20.628], [4.759, 0.352, 19.093], [10.327, 3.887, 21.117], [3.731, 2.093, 18.548], [7.548, 8.544, 13.178], [0.876, 7.53, 17.376], [8.79, 2.178, 18.557], [6.192, 9.136, 20.824], [2.037, 9.122, 17.019], [7.574, 3.811, 18.383], [3.668, 9.135, 20.631], [3.705, 3.887, 22.586], [8.914, 5.636, 20.631], [2.413, 5.636, 22.216], [4.015, 6.435, 14.755], [10.207, 2.12, 17.114], [8.627, 9.18, 18.47], [2.413, 9.136, 22.215], [0.954, 3.793, 17.316], [8.956, 0.39, 22.578], [8.954, 7.387, 22.59], [7.662, 9.135, 22.212], [10.008, 9.212, 17.072], [10.33, 0.387, 21.111], [6.515, 3.886, 22.637], [3.665, 5.636, 20.63], [7.664, 2.138, 22.208], [3.704, 7.386, 22.585], [5.08, 0.388, 21.113], [6.517, 0.389, 22.638], [1.265, 3.885, 22.644], [3.35, 5.675, 18.544], [7.662, 5.636, 22.215], [7.289, 5.849, 16.36], [1.498, 4.428, 12.505], [1.267, 0.388, 22.638], [1.264, 7.389, 22.647], [6.514, 7.388, 22.64], [3.518, 1.037, 14.305], [4.783, 4.004, 18.812], [10.002, 0.362, 19.004], [5.076, 3.887, 21.112], [8.916, 9.133, 20.629], [2.337, 3.726, 18.711], [2.362, 7.439, 18.848], [0.942, 2.139, 20.824], [5.077, 7.385, 21.114], [1.772, 5.651, 17.136], [3.481, 9.24, 18.497], [7.554, 7.225, 18.623], [10.125, 3.949, 19.029], [9.676, 4.792, 16.758], [6.184, 0.219, 16.816], [8.515, 4.909, 15.363], [5.064, 9.61, 13.188], [7.306, 9.064, 16.955], [7.604, 1.998, 13.436], [5.647, 3.924, 16.49], [6.785, 0.597, 15.247], [10.323, 8.067, 13.487], [7.552, 0.657, 18.168], [7.686, 4.637, 10.966]]}, "notes_on_the_results": {"known_limit": "Where our DFT code holds a lanthanide's 4f shell in the core, it uses pslibrary's PAW files with an added f projector. That projector was set by agreement with VASP, so a repeat in VASP isn't wholly independent. "}, "run_times": ["melt and quench of 2 cells with the learned potential PET-MAD, 64 runs (155 atoms): 2,982 to 7,378 s each on 4 vCPUs (AMD EPYC, Intel Xeon).", "r²SCAN relaxation in our DFT code, 128 runs (155 atoms): 131 to 1,157 s each on 16 vCPUs (AMD EPYC, Intel Xeon).", "HSE06 single point in our DFT code, 4 runs (155 atoms): 582 to 663 s each on 16 vCPUs (AMD EPYC)."]}